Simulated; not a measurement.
{"formula": "NaS2", "space_group": "I-42d", "property": "dielectric response", "method": {"name": "r²SCAN perturbation theory, at 0 K", "program": "dft", "known_error": "In our tests against measurements, in r²SCAN, electronic permittivities of main-group and closed-shell compounds were typically 4% too high (65 crystals), and static ones under 20 were 4% off (85, mostly measured at room temperature)."}, "notes": ["The indices and the reflectance, at normal incidence, hold well below the gap and above the vibrations, and the polarisability is by Clausius and Mossotti's relation. A single permittivity is a mean over directions, and the single index and the reflectance follow from the mean electronic permittivity. The principal indices are listed lowest first, and the birefringence is their spread.", "Tensors have x along a and y in the plane of a and b, and a Born tensor is that of the atom at its site's listed position, with a row for each direction of the field. An element's sites are numbered in the structure's order.", "The listed frequencies are harmonic, at Γ and transverse, with each degenerate set given once. Stability away from Γ wasn't calculated.", "The static permittivity is for a cell that keeps its shape, so it leaves out any part from a piezoelectric strain.", "The remaining notes are on the crystal's structure and ground state.", "The gap in r²SCAN is typically 20 to 30% too narrow, by our tests."], "values": {"static_permittivity": 8.22, "electronic_permittivity": 4.24, "ionic_permittivity": 3.98, "refractive_index": 2.06, "principal_refractive_indices": [1.916, 2.127, 2.127], "birefringence": 0.211, "reflectance_below_the_gap": 0.12, "electronic_polarisability_Å3_per_formula_unit": 8.4, "static_permittivity_tensor": [[7.97, 0, 0], [0, 7.97, 0], [0, 0, 8.73]], "electronic_permittivity_tensor": [[4.53, 0, 0], [0, 4.53, 0], [0, 0, 3.67]], "born_charges_e": [{"site": "Na1", "mean": 1.14, "tensor": [[1.11, 0.37, 0], [-0.12, 1.15, 0], [0, 0, 1.17]]}, {"site": "Na2", "mean": 1.17, "tensor": [[0.95, 0, 0], [0, 1.32, 0.16], [0, -0.13, 1.24]]}, {"site": "S1", "mean": -1.18, "tensor": [[-1.23, 0.33, -0.21], [-0.17, -1.22, 0.18], [0.1, 0.18, -1.1]]}, {"site": "S2", "mean": 0.03, "tensor": [[-0.04, -0.61, -0.27], [-0.51, 0.22, 0.45], [-0.34, 0.05, -0.1]]}], "infrared_active_frequencies_cm-1": [44, 63, 74, 74, 81, 96, 98, 102, 103, 124, 133, 138, 153, 166, 174, 185, 191, 195, 208, 222, 248, 249, 436, 454, 455, 468], "permittivity_that_each_adds": [0.68, 0.26, 0.01, 0.01, 0.35, 0.29, 0.13, 0.15, 0.26, 0.0, 0.64, 0.01, 0.08, 0.19, 0.0, 0.15, 0.17, 0.28, 0.01, 0.12, 0.06, 0.06, 0.0, 0.01, 0.06, 0.02], "other_optical_frequencies_cm-1": [56, 64, 78, 79, 89, 99, 112, 121, 129, 130, 132, 136, 141, 177, 178, 180, 196, 216, 217, 256, 437, 438, 455, 465, 472], "highest_polar_longitudinal_frequency_cm-1": 470}, "structure": {"cell": {"a": 9.622, "c": 11.714}, "sites": [["Na", "8c", 0, 0, 0.1747], ["Na", "8d", 0.2708, 0.25, 0.125], ["S", "16e", 0.0325, 0.2531, 0.2968], ["S", "16e", 0.1171, 0.6468, 0.6483]], "relaxed_in": "r²SCAN", "starting_structure": "a measured one from the Crystallography Open Database"}, "measured": ["The measured highest Raman-active phonon that isn't an LO mode is 482 cm⁻¹, by Raman spectroscopy, on a powder (Zhang, thesis, 2019).", "A measured frequency includes anharmonicity, which a harmonic one leaves out, and a mode that the measurement doesn't see can lie higher."], "ground_state": {"method": "r²SCAN", "program": "dft", "energy_above_hull_meV_per_atom": 0, "magnetic_order": "none"}, "notes_on_the_results": {"notes": ["Of the 3.98 that the ions add to the mean permittivity, 0.68 comes from the vibration at 44 cm⁻¹ (kinetic energy 56% S and 44% Na), 0.64 from that at 133 cm⁻¹ (81% Na and 19% S) and 0.35 from that at 81 cm⁻¹ (68% S and 32% Na). The polar vibrations' mean frequency, weighted by what each adds and taken over inverse squares, is 80 cm⁻¹.", "The lowest optical vibration's kinetic energy is 56% S and 44% Na, and the highest one's 100% S."]}, "run_times": {"this_property": ["r²SCAN DFPT Γ-point phonons, permittivity and Born charges with their ground state (24 atoms, 3×3×3 k-mesh, further k-points of its own for the field's response): 56 s on 16 vCPUs (Intel Xeon)."]}}